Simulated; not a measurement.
{"formula": "SrAgSF", "space_group": "P4/nmm", "property": "point defect", "of": {"defect": "Sr on Ag's site"}, "method": {"name": "r²SCAN supercell at one k-point, searched from several starting structures in PBEsol, corrected for its size, and set against HSE06's band edges", "program": "VASP 6.6.1, with our DFT code for the band edges and the permittivity, and pydefect 0.10.1 for the correction", "known_error": "This sort of defect wasn't checked systematically, but donors' levels deeper than 0.1 eV were 0.4 eV from measured ones on average, and anion vacancies' 0.6 eV; formation energies were 0.5 eV off for Schottky and Frenkel pairs, nearly all in halides, and a like calculation of neutral oxygen vacancies was 0.8 eV off."}, "notes": ["Charges from +1 to −1 were calculated, in a supercell of 64 atoms whose images lie 11.5 Å apart. There, at one mean-value k-point, away from Γ, VASP relaxed ten defect structures with PBEsol, and then, with r²SCAN, the best at each charge that the defect held. A relaxation stops, often at its first step in the second functional, once it is predicted to gain under 4 meV more in the first or 8 meV in the second, and that gain is counted. One that runs out of steps may have up to 50 meV left. The size correction (after Kumagai and Oba) uses a static permittivity of 11 to 26 by axis.", "F₂ is taken as no richer than at 1000 K and 1 bar, and all else is at 0 K.", "Only the nearest neighbours are listed, so longer bonds may be left out.", "The remaining notes are on the crystal's structure and ground state.", "r²SCAN puts Cu's and Ag's filled d levels too high, so such a compound's gap is typically 0.6 to 1.1 eV too narrow, and can close."], "caution": "Some of these results are doubtful; see the notes after them.", "values": {"host_band_gap_eV": 2.32, "stable_charges": [1, 0], "further_charges_may_be_stable": true, "transition_levels": [{"charges": "+1/0", "above_valence_band_eV": null, "below_conduction_band_eV": null}], "formation_energy_with_fermi_level_at_valence_band_top_eV": {"+1": 1.16, "0": null}, "formation_energy_with_fermi_level_in_mid_gap_eV": 2.32, "growth_for_these_energies": {"favours_the_defect": "most", "chemical_potentials_from_elements_at_0_K_eV": {"Sr": -4.43, "Ag": 0.0}, "in_equilibrium_with": ["elemental Ag", "solid SrF₂ from the Materials Project", "solid SrS from the Materials Project"]}, "opposite_growth": {"chemical_potentials_from_elements_at_0_K_eV": {"Sr": -5.02, "Ag": -0.17}, "in_equilibrium_with": ["solid Ag₂S from the Materials Project", "solid SrF₂ from the Materials Project", "solid AgS₂ (structure by analogy)"], "adds_to_formation_energy_eV": 0.42}}, "structure": {"origin_choice": 2, "cell": {"a": 4.066, "c": 9.117}, "sites": [["Ag", "2a", 0.75, 0.25, 0], ["Sr", "2c", 0.25, 0.25, 0.345], ["S", "2c", 0.25, 0.25, 0.8067], ["F", "2b", 0.75, 0.25, 0.5]], "relaxed_in": "r²SCAN", "starting_structure": "a calculated one from the Materials Project"}, "ground_state": {"method": "r²SCAN", "program": "our DFT code", "energy_above_hull_meV_per_atom": 0, "magnetic_order": "none"}, "notes_on_the_results": {"notes": ["The perfect crystal gains by a distortion that a defect or a carrier set off in another calculation, so it is probably unstable at 0 K, and these numbers are for the undistorted form.", "Aligned by the mean electrostatic potential, HSE06's valence-band top lies 0.47 eV below r²SCAN's, and its conduction-band bottom 0.16 eV above r²SCAN's, whose gap is 1.69 eV with the supercell's settings. Unless it is said below, a deep level stays put while those edges move, so its depth changes by that edge's shift.", "The level (+1/0) isn't settled: at a charge of 0, the search for a trapped electron found only one that has at most a quarter of its orbital on any one atom, and whose depth this method can't give. It isn't known whether the defect can turn negative.", "At a charge of +1, it has 4 S at 2.77 Å and 4 Ag at 3.04 Å, where Ag had 4 S at 2.69 Å and 4 Ag at 2.88 Å.", "At a charge of −1 the extra electrons spread widely from each of the search's usual starting structures that settled in PBEsol, whose conduction band lies too low. So four distorted starting structures were relaxed again at a k-point where that band lies 0.44 eV higher. The lowest structure that kept those electrons localised gave no such state back at the usual k-point, with its atoms held. A DX centre isn't ruled out.", "These further numbers aren't settled. At a charge of 0 the search for a trapped electron found one that is bound by 0.06 eV, but only 23% of it lies on its leading atom. The distortion that traps the electron costs 0.60 eV, so that its light would peak at 1.65 eV.", "These numbers aren't settled, and are only for information. With the Fermi level at the valence-band top, the formation energy came out at 3.47 eV or less at a charge of 0. A bound isn't a run's energy, but that of the next charge with a weakly bound carrier added.", "Another form of this crystal is 3 meV per atom lower, so this one may be unstable to a distortion that this supercell can't hold."]}, "run_times": {"this_property": ["Our DFT code, r²SCAN single point (8 atoms, 64 k-points): 5 s on 4 vCPUs (AMD EPYC).", "Our DFT code, HSE06 single point (8 atoms, 64 k-points): 16 s on 16 vCPUs (AMD EPYC).", "Our DFT code, r²SCAN single point with band energies (8 atoms, 128 k-points, bands at 4 k-points): 7 s on 4 vCPUs (AMD EPYC).", "Our DFT code, r²SCAN DFPT Γ-point phonons, permittivity and Born charges with their ground state (8 atoms, 100 k-points, further k-points of its own for the field's response): 27 s on 16 vCPUs (AMD EPYC).", "Our DFT code, r²SCAN DFPT Γ-point phonons with their ground state (8 atoms, 384 k-points): 41 s on 16 vCPUs (AMD EPYC).", "pydefect, finite-size charge corrections, 13 runs: 2 to 3 s each on 4 vCPUs (AMD EPYC), summing to 34 s.", "Its runs, timed or not, include those on the perfect crystal, and any on an element, but not those behind its hull of competing phases."]}}